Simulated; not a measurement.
{"formula": "Sn2S3", "space_group": "Pnma", "property": "point defect", "of": {"defect": "N on S's site", "site": ["S", "4c", 0.0199, 0.25, 0.3935]}, "method": {"name": "HSE06 supercell at one k-point, with the atoms relaxed from where r²SCAN+rVV10 left them after a search in PBEsol, and corrected for its size", "program": "VASP 6.6.1, with our DFT code for the band gap and the permittivities, and pydefect 0.10.1 for the correction", "known_error": "Only two deep acceptors' levels were checked, which were 0.06 and 0.13 eV deeper than measured; it binds localised holes less deeply than our study in r²SCAN, by up to 2 eV in the widest gaps; those tests had no relaxation in the hybrid."}, "notes": ["Charges from +1 to −1 were calculated, in a supercell of 60 atoms whose images lie 9.7 Å apart. There, at one mean-value k-point, away from Γ, VASP relaxed 47 defect structures with PBEsol, and then, with r²SCAN+rVV10, the best at each charge that the defect held. A relaxation stops, often at its first step in the second functional, once it is predicted to gain under 4 meV more in the first or 8 meV in the second, and that gain is counted. One that runs out of steps may have up to 50 meV left. The size correction (after Kumagai and Oba) uses a static permittivity of 16 to 21 by axis. Each of three sites of S had its own search through the charges. The numbers here are for the site S1, on which the defect costs least in r²SCAN+rVV10, to within 0.05 eV, at a charge of 0.", "Only the nearest neighbours are listed, so longer bonds may be left out. An element's sites are numbered in the order in which the structure lists them."], "caution": "Some of these results are doubtful; see the notes after them.", "structure": {"cell": {"a": 8.974, "b": 3.758, "c": 14.084}, "sites": [["Sn", "4c", 0.0213, 0.25, 0.1682], ["Sn", "4c", 0.163, 0.25, 0.5517], ["S", "4c", 0.0199, 0.25, 0.3935], ["S", "4c", 0.1633, 0.25, 0.996], ["S", "4c", 0.2844, 0.25, 0.7122]], "relaxed_in": "r²SCAN+rVV10", "starting_structure": "a measured one from the Crystallography Open Database"}, "values": {"host_band_gap_eV": 1.33, "stable_charges": [1, 0, -1], "transition_levels": [{"charges": "+1/0", "above_valence_band_eV": 0.15, "below_conduction_band_eV": 1.18}, {"charges": "0/-1", "above_valence_band_eV": 0.32, "below_conduction_band_eV": 1.01}], "capture_of_a_carrier": {"charge_before": 0, "captures": "electron", "zero_phonon_line_eV": 1.01, "relaxation_energy_eV": 0.45, "mean_phonon_energy_meV": 34, "huang_rhys_factor": 13.3, "classical_barrier_to_nonradiative_capture_eV": 0.17, "emission_peak_if_radiative_eV": 0.56, "emission_width_at_300_K_eV": 0.38}}, "ground_state": {"method": "r²SCAN+rVV10", "program": "our DFT code", "energy_above_hull_meV_per_atom": 0, "magnetic_order": "none"}, "notes_on_the_results": {"notes": ["VASP then relaxed the perfect cell and four of the defect's structures in HSE06, on the same lattice but without dispersion forces. The perfect cell's atoms moved by up to 0.04 Å, which gained 0.09 eV, and the defect's structures were given the same moves beforehand. The valence-band top is the perfect cell's highest level, moved by r²SCAN's step from its k-point to the true top. The gap of 1.33 eV is HSE06's by our DFT code on r²SCAN's structure, plus the 0.09 eV by which relaxing widened it at the cell's k-point. These values leave out spin–orbit coupling, which hardly changes the ground state's gap.", "With r²SCAN+rVV10, VASP also ran the states that are stable or nearly so in a larger supercell, of 120 atoms whose images lie 14.4 Å apart, but at a charge of +1, a carrier that was held in the first cell didn't stay localised there. So they all keep the first cell's energies, of which that state's is less sure than usual.", "As the Fermi level rises through the gap, the defect's charge goes from +1 to 0, then −1. (+1/0) lies 0.15 eV above the valence-band top and 1.18 eV below the conduction-band bottom. (0/−1) lies 0.32 eV above the valence-band top and 1.01 eV below the conduction-band bottom.", "Counting from the valence-band top, the study from r²SCAN+rVV10's energies, in HSE06's gap of 1.24 eV on r²SCAN's structure, has (+1/0) unsettled at 0.04 eV; (0/−1) at 0.39 eV. That study's energy at a charge of 0 isn't plain r²SCAN's, whose self-interaction tends to spread a carrier. The trapped hole's energy is taken from its orbital, as calculated in the same structure without that carrier.", "At a charge of −1, it has 4 Sn at 2.17 to 2.38 Å, where S had 3 Sn at 2.55 to 2.60 Å, and lies 0.3 Å off the site, and one Sn atom has moved 1.1 Å towards the defect's site. At a charge of 0, with one unpaired electron and 60% of the atoms' spin on one Sn and two S, it has 4 Sn at 2.19 to 2.27 Å, where S had 3 Sn at 2.55 to 2.60 Å, and lies 0.3 Å off the site, and one Sn atom has moved 1.3 Å towards the defect's site. At a charge of +1, it has 4 Sn at 2.08 to 2.28 Å, where S had 3 Sn at 2.55 to 2.60 Å, and lies 0.3 Å off the site, and one Sn atom has moved 1.5 Å towards the defect's site.", "The defect's own relaxation in HSE06 gained 0.05 eV at +1, 0.03 eV at 0 and 0.02 eV at −1. With self-interaction taken out, the study in r²SCAN traps a hole 0.39 eV from the valence-band top, at a charge of 0. Methods can differ by half an eV or more on such a carrier, even on one structure.", "At a charge of 0 the defect can capture an electron from the conduction-band bottom, which frees 1.01 eV. The atoms then move, by 4.0 amu^½ Å in mass-weighted distance, and give 0.45 eV to phonons, so the emission peaks at 0.56 eV. Of that relaxation, 0.10 eV is the correction for the cell's size, mostly for the ions' polarisation beyond it. The motion and its forces are only those within the cell. By the forces that set off that motion, the phonons' mean energy is 34 meV, and so the Huang–Rhys factor is 13. That makes the band 0.29 eV wide at half its height in the cold, and 0.38 eV at 300 K. The two states' parabolas cross 0.17 eV up, which is the classical barrier to capture without light. Any error in HSE06's gap passes into these energies. Stiff modes rule the phonons' mean energy, so the Huang–Rhys factor is a lower bound. In our one test, HSE06 put the emission of C in GaN 0.6 eV too low.", "The levels on the other sites are only for information, and are from r²SCAN+rVV10's energies, counted from HSE06's valence-band top. On S3 it costs 0.35 eV more in mid-gap, and has (0/−1) at 0.35 eV. On S2 it costs 0.41 eV more in mid-gap, and has (0/−1) at 0.40 eV.", "The charge 0 is stable by only 0.09 eV, which is within this method's error, so it may not be stable at all.", "The remaining notes are on the crystal's structure and ground state.", "At its size, the gap in r²SCAN+rVV10 is typically 20 to 40% too narrow, by our tests, and can be under half the real one."]}, "run_times": {"this_property": ["Our DFT code, r²SCAN single point, 2 runs (20 atoms): 13 s (20 k-points) and 23 s (84 k-points) on 4 vCPUs (AMD EPYC).", "Our DFT code, r²SCAN single point with band energies, 3 runs (20 atoms, 48 k-points): from 8 s (bands at 18 k-points) to 13 s (bands at 75 k-points) on 16 vCPUs (AMD EPYC), summing to 31 s.", "Our DFT code, r²SCAN single point with band energies, 2 runs (20 atoms): 23 s (48 k-points, bands at 5 k-points) and 55 s (42 k-points, bands at 4 k-points) on 4 vCPUs (AMD EPYC).", "Our DFT code, HSE06 single point with band energies (20 atoms, 32 k-points, bands at 6 k-points): 1.7 min on 32 vCPUs (AMD EPYC).", "Our DFT code, r²SCAN DFPT Γ-point phonons, permittivity and Born charges with their ground state (20 atoms, 48 k-points, further k-points of its own for the field's response): 94 s on 16 vCPUs (AMD EPYC).", "pydefect, finite-size charge corrections, 105 runs: 2 to 5 s each on 4 vCPUs, summing to 4.3 min.", "Its runs, timed or not, include those on the perfect crystal, and the semilocal search for the defect's structures."]}}